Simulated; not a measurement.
{"formula": "Mg4PdGa3", "space_group": "Pmm2", "property": "electric field gradients and quadrupole couplings", "method": {"name": "r²SCAN", "program": "our DFT code", "known_error": "In our tests on 74 crystals, 83 quadrupole couplings of various elements lay typically 10% from the measured ones, and within 25% four times in five, though small ones can be far off."}, "notes": ["The gradients are for atoms at rest. Vzz is the tensor's principal value of largest size. A coupling is the size of eQVzz/h, for the isotope's tabulated quadrupole moment Q (Stone, IAEA, INDC(NDS)-0833, 2021). A site's number counts its element's sites in the structure's order.", "The gradient at Pd is what is left of large parts that cancel. In our repeats of gradients over 0.3 × 10²¹ V/m² that passed our other checks, our DFT code's and VASP's sizes differed by over a quarter at 3 of 36 sites of Pd and 12 of 55 of Pt."], "caution": "Some of these results are doubtful; see the notes after them.", "structure": {"cell": {"a": 3.265, "b": 4.308, "c": 10.356}, "sites": [["Mg", "1a", 0, 0, 0], ["Mg", "1b", 0, 0.5, 0.3386], ["Mg", "1c", 0.5, 0, 0.5233], ["Mg", "1d", 0.5, 0.5, 0.8274], ["Pd", "1a", 0, 0, 0.7396], ["Ga", "1b", 0, 0.5, 0.6043], ["Ga", "1c", 0.5, 0, 0.247], ["Ga", "1d", 0.5, 0.5, 0.1011]], "relaxed_in": "r²SCAN", "starting_structure": "a calculated one from the Alexandria database"}, "values": {"sites": {"Mg1": {"Vzz_1e21_V_per_m2": -0.94, "asymmetry": 0.46, "isotope": "25Mg", "quadrupole_coupling_size_MHz": 4.5, "highest_NQR_line_MHz": 1.3}, "Mg2": {"Vzz_1e21_V_per_m2": -0.55, "asymmetry": 0.67, "isotope": "25Mg", "quadrupole_coupling_size_MHz": 2.67, "highest_NQR_line_MHz": 0.745}, "Mg3": {"Vzz_1e21_V_per_m2": -0.38, "asymmetry": 0.64, "isotope": "25Mg", "quadrupole_coupling_size_MHz": 1.82, "highest_NQR_line_MHz": 0.512}, "Mg4": {"Vzz_1e21_V_per_m2": -0.71, "asymmetry": 0.77, "isotope": "25Mg", "quadrupole_coupling_size_MHz": 3.4, "highest_NQR_line_MHz": 0.933}, "Pd": {"Vzz_1e21_V_per_m2": -2.42, "asymmetry": 0.2, "isotope": "105Pd", "quadrupole_coupling_size_MHz": 38.6, "highest_NQR_line_MHz": 11.5}, "Ga1": {"Vzz_1e21_V_per_m2": 9.94, "asymmetry": 0.36, "Vzz_axis": "along a", "isotope": "69Ga", "quadrupole_coupling_size_MHz": 41.1, "highest_NQR_line_MHz": 21.0}, "Ga2": {"Vzz_1e21_V_per_m2": 6.79, "asymmetry": 0.09, "Vzz_axis": "along a", "isotope": "69Ga", "quadrupole_coupling_size_MHz": 28.1, "highest_NQR_line_MHz": 14.1}, "Ga3": {"Vzz_1e21_V_per_m2": 6.79, "asymmetry": 0.01, "Vzz_axis": "along a", "isotope": "69Ga", "quadrupole_coupling_size_MHz": 28.1, "highest_NQR_line_MHz": 14.0}}}, "ground_state": {"method": "r²SCAN", "program": "our DFT code", "energy_above_hull_meV_per_atom": 30, "magnetic_order": "none"}, "notes_on_the_results": {"notes": ["By Löwdin's projections, Ga1's p orbital along the axis of Vzz holds 0.82 electrons, and the two across it 1.17 each on average; Ga2's p orbital along the axis of Vzz holds 0.82 electrons, and the two across it 1.03 each on average; Ga3's p orbital along the axis of Vzz holds 0.82 electrons, and the two across it 1.01 each on average. These counts move charge from anions to cations, so they compare only between sites with like neighbours, and to about 0.03 electron. In our tests such counts followed large changes of a gradient, but not always those of about 10%.", "At Mg1, Mg2, Mg3, Mg4 and Pd, a coarser mesh of k-points may change the gradient by up to a quarter, or by 0.04 × 10²¹ V/m² where it is small."]}, "run_times": {"this_property": ["Our DFT code, r²SCAN single point with electric field gradients, 2 runs (8 atoms): 18 s (1,280 k-points) and 31 s (2,736 k-points) on 16 vCPUs (AMD EPYC).", "Our DFT code, r²SCAN single point (8 atoms, 648 k-points): 41 s on 4 vCPUs (AMD EPYC).", "Together these used 16 vCPU-minutes."]}}